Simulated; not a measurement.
{"formula": "Cs3HI2", "space_group": "P-3m1", "property": "band gap", "method": {"name": "HSE06, without phonons or spin–orbit coupling, but for the values that name the coupling", "program": "dft"}, "notes": ["The change that spin–orbit coupling makes to the gap is from HSE06 made self-consistent with it."], "structure": {"cell": {"a": 5.091, "c": 12.652}, "sites": [["Cs", "1a", 0, 0, 0], ["Cs", "2d", "1/3", "2/3", 0.378], ["H", "1b", 0, 0, 0.5], ["I", "2d", "1/3", "2/3", 0.8105]], "relaxed_in": "r²SCAN+rVV10", "starting_structure": "a calculated one from the Open Quantum Materials Database"}, "values": {"band_gap_eV": 4.04, "gap_type": "indirect", "valence_top_at": "H", "conduction_bottom_at": "A", "least_direct_gap_eV": 4.18, "least_direct_gap_at": "A", "band_gap_with_spin_orbit_eV": 4.04, "least_direct_gap_with_spin_orbit_eV": 4.15}, "ground_state": {"method": "r²SCAN+rVV10", "program": "dft", "energy_above_hull_meV_per_atom": 58, "band_gap_eV": 3.38, "band_gap_with_spin_orbit_eV": 3.38, "magnetic_order": "none"}, "notes_on_the_results": {"on_the_method": {"known_error": "In our tests on ten ionic halides to which it gave 4 to 6 eV, HSE06 was 1.1 to 2.6 eV narrower than the measured band gap."}}, "run_times": {"this_property": ["HSE06 single point with band energies, 2 runs (6 atoms, 36 k-points): 8 s (bands at 2 k-points) and 15 s (bands at 4 k-points) on 16 vCPUs.", "HSE06+SOC single point with band energies (6 atoms, 36 k-points, bands at 2 k-points): 43 s on 16 vCPUs (AMD EPYC).", "Together these used 18 vCPU-minutes."]}}